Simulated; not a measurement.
{"formula": "Ba2CrSbO6", "space_group": "Fm-3m", "property": "infrared spectrum", "method": {"name": "r²SCAN+U (U = 1 eV on Cr), from the harmonic vibrations at Γ and the Born charges, with those charges from Berry phases, and with the electronic permittivity in HSE06", "program": "dft", "known_error": "In our tests of r²SCAN on 200 measured infrared and Raman lines of 41 crystals, half of the frequencies were within 1.6% and nine in ten within 7%, soft ones worst, but no intensity was compared with a measurement; none of those tests was on a magnet."}, "notes": ["In our tests HSE06's electronic permittivity was 5% below the measured one in MnO, and 7 to 25% below PBEsol+U's in four oxides.", "By symmetry, the optical modes are A1g + Eg + 2T2g, seen in Raman spectra alone; 4T1u, seen in infrared spectra alone; and T1g + T2u, seen in neither.", "Only a few kinds of bond are examined in naming a mode's motion, so it may also stretch others.", "The magnetic order has less symmetry than the atoms, and the modes are averaged over its domains, so any splitting that it causes is left out.", "The lines are at their harmonic, transverse frequencies. Stability away from Γ wasn't calculated. Intensities are areas, averaged over directions and for a mole of the formula as it's written. A relative one has the largest as 100, and is null where symmetry forbids the line. Only the main shares of the kinetic energy are given.", "The values leave out spin–orbit coupling.", "The remaining notes are on the crystal's structure and ground state.", "In our tests on oxides, the gap in r²SCAN with a U missed measured ones by 0.5 eV on average, and was about as often too wide as too narrow.", "r²SCAN+U can choose the wrong magnetic order, or give one to a crystal that really has none."], "structure": {"cell": {"a": 8.066}, "sites": [["Ba", "8c", 0.25, 0.25, 0.25], ["Cr", "4a", 0, 0, 0], ["Sb", "4b", 0.5, 0.5, 0.5], ["O", "24e", 0.2523, 0, 0]], "relaxed_in": "r²SCAN+U (U = 1 eV on Cr)", "starting_structure": "a calculated one from the Alexandria database"}, "values": {"infrared_active_lines": 4, "strongest_line_cm-1": 286, "its_intensity_km_per_mol": 5183, "total_intensity_km_per_mol": 9632, "highest_polar_longitudinal_frequency_cm-1": 711, "lines": [{"frequency_cm-1": 133, "symmetry": "T2g", "relative_intensity": null, "raman_active": true, "kinetic_energy": "Ba 100%"}, {"frequency_cm-1": 153, "symmetry": "T1g", "relative_intensity": null, "raman_active": false, "kinetic_energy": "O 100%"}, {"frequency_cm-1": 159, "symmetry": "T1u", "relative_intensity": 10, "raman_active": false, "kinetic_energy": "Ba 49%, Sb 26%"}, {"frequency_cm-1": 274, "symmetry": "T2u", "relative_intensity": null, "raman_active": false, "kinetic_energy": "O 100%"}, {"frequency_cm-1": 286, "symmetry": "T1u", "relative_intensity": 100, "raman_active": false, "kinetic_energy": "O 64%, Cr 31%"}, {"frequency_cm-1": 330, "symmetry": "T1u", "relative_intensity": 3, "raman_active": false, "kinetic_energy": "Cr 49%, Sb 41%"}, {"frequency_cm-1": 372, "symmetry": "T2g", "relative_intensity": null, "raman_active": true, "kinetic_energy": "O 100%"}, {"frequency_cm-1": 511, "symmetry": "Eg", "relative_intensity": null, "raman_active": true, "kinetic_energy": "O 100%", "motion": "stretches Sb–O and Cr–O"}, {"frequency_cm-1": 566, "symmetry": "T1u", "relative_intensity": 73, "raman_active": false, "kinetic_energy": "O 94%", "motion": "stretches Sb–O and Cr–O"}, {"frequency_cm-1": 744, "symmetry": "A1g", "relative_intensity": null, "raman_active": true, "kinetic_energy": "O 100%", "motion": "stretches Sb–O and Cr–O"}]}, "ground_state": {"method": "r²SCAN+U", "program": "dft", "energy_above_hull_meV_per_atom": 0, "magnetic_order": "antiferromagnetic"}, "notes_on_the_results": {"notes": ["The Born charges, as means over directions and each element's atoms, are 2.79 for Ba, 3.91 for Cr, 5.52 for Sb and −2.50 for O. A line's dipole needn't follow from the mean Born charges, since their principal values run from −3.75 to −1.87 for O. A flat surface's strongest phonon polariton, at which the permittivity is −1, lies at 680 cm⁻¹, and most of its motion is that of lines of higher frequency than the one at 286 cm⁻¹."]}, "run_times": {"this_property": ["r²SCAN+U finite-difference Γ-point phonons with their ground state (20 atoms, 64 k-points, spin-polarised): 1.8 min on 16 vCPUs (AMD EPYC).", "r²SCAN+U single point with Berry-phase polarisation, 5 runs (20 atoms, 100 k-points, spin-polarised): 17 to 34 s each on 4 vCPUs (AMD EPYC), summing to 2.5 min.", "r²SCAN+U single point with Berry-phase polarisation, 8 runs (20 atoms, 100 k-points, spin-polarised): 13 to 28 s each on 16 vCPUs (AMD EPYC), summing to 2.6 min.", "HSE06 single point (20 atoms, 3×3×3 k-mesh, spin-polarised): 20 s on 16 vCPUs (AMD EPYC).", "HSE06 DFPT permittivity and Born charges with their ground state (20 atoms, 3×3×3 k-mesh, further k-points of its own for the field's response, spin-polarised): 1.9 min on 32 vCPUs (AMD EPYC).", "Together these used 2.5 vCPU-hours."]}}